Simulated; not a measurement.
{"formula": "Fe5Co2", "space_group": "C2/m", "property": "Bader charges", "method": {"name": "r²SCAN, with Bader's analysis of the density", "program": "our DFT code", "known_error": "In our tests on over 100 crystals, our DFT code's and VASP's mean charges of an element differed by 0.01 e in the median, and by about 0.3 e at most, in perchlorates, where our DFT code's match a calculation with all the electrons."}, "notes": ["Sites are numbered by element in the order of the structure's list, and are given only where an element's atoms differ by 0.05 e or more.", "A Bader charge is not an oxidation state: in a salt it's usually smaller, and in an alloy it also counts how the atoms share the space.", "Our own script averages the atoms' charges, and gives any maximum of the density on a bond between two like atoms of a non-metal or metalloid to those atoms.", "Electrons between the atoms, as in an electride, count as an atom's unless the density has a maximum there.", "The remaining notes are on the crystal's structure and ground state.", "r²SCAN puts the magnetic metals Cr, Fe and Co too low in energy beside many of their compounds, so one that has been made can seem unstable, most of all where that element is among its competing phases.", "r²SCAN can give a metal moments that are too large, or that the real one lacks, and can choose the wrong order."], "structure": {"cell": {"a": 8.995, "b": 2.836, "c": 6.362, "beta": 98.18}, "sites": [["Fe", "2a", 0, 0, 0], ["Fe", "4i", 0.143, 0, 0.4232], ["Fe", "4i", 0.425, 0, 0.2849], ["Co", "4i", 0.2862, 0, 0.8594]], "relaxed_in": "r²SCAN", "starting_structure": "a calculated one from the Alexandria database"}, "values": {"mean_charges_e": {"Fe": 0.08, "Co": -0.19}, "charges_of_unlike_sites_e": {"Fe1": 0.13, "Fe2": 0.07, "Fe3": 0.06}, "mean_basin_volumes_Å3": {"Fe": 11.4, "Co": 11.7}}, "ground_state": {"method": "r²SCAN", "program": "our DFT code", "energy_above_hull_meV_per_atom": 29, "magnetic_order": "ferromagnetic"}, "notes_on_the_results": {"notes": ["The remaining notes are on the crystal's structure and ground state.", "The crystal lies 29 meV per atom above another structure of this formula, one from Alexandria in space group R-3m."]}, "run_times": {"this_property": ["Our DFT code, r²SCAN single point with Bader charges (7 atoms, 1,152 k-points, spin-polarised): 48 s on 16 vCPUs (AMD EPYC)."]}}